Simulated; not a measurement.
{"formula": "Sm3Si2O6Cl5", "space_group": "C2/m", "property": "band gap under pressure", "method": {"name": "r²SCAN, from cells of slightly less and more volume with the shape and atoms relaxed, at 0 K", "program": "our DFT code", "known_error": "In our tests of r²SCAN on nine mostly stiff crystals without moments, the gap's dE/d ln V was on average 1.0 eV from the measured one and its dE/dP 7 meV per GPa, though a soft crystal's error per GPa can be many times that; none of those tests used our PAW files with 4f in the core."}, "notes": ["With 4f held in the core, the band edges are those of the other electrons, and the real crystal may have a 4f level between them.", "The remaining notes are on the crystal's structure and ground state.", "Sm is calculated as trivalent, with its 4f electrons held in the core, so their moment and levels are left out. Its PAW file is pslibrary's, regenerated with an added f projector that was set by agreement with VASP.", "Sm's empty 4f level may really lie below the conduction band, and narrow the gap.", "The gap in r²SCAN is usually too narrow, unless a real 4f level lies inside it."], "caution": "Some of these results are doubtful; see the notes after them.", "structure": {"cell": {"a": 10.64, "b": 10.579, "c": 11.913, "beta": 103.1}, "sites": [["Sm", "4e", 0.25, 0.25, 0], ["Sm", "8j", 0.1665, 0.248, 0.6687], ["Si", "8j", 0.036, 0.1445, 0.1419], ["O", "4g", 0, 0.1465, 0], ["O", "4i", 0.0464, 0, 0.1865], ["O", "8j", 0.086, 0.2155, 0.828], ["O", "8j", 0.1736, 0.2147, 0.1719], ["Cl", "4i", 0.2314, 0, 0.6684], ["Cl", "4i", 0.3157, 0, 0.0036], ["Cl", "4i", 0.3819, 0, 0.3588], ["Cl", "8j", 0.106, 0.2127, 0.4203]], "relaxed_in": "r²SCAN", "starting_structure": "a calculated one from the Materials Project"}, "values": {"gap_slope_with_pressure_meV_per_GPa": null, "gap_slope_with_log_volume_eV": null, "least_direct_gap_slope_with_log_volume_eV": -2.14, "hydrostatic_bulk_modulus_GPa": 50.0}, "ground_state": {"method": "r²SCAN", "program": "our DFT code", "energy_above_hull_meV_per_atom": 12, "band_gap_eV": 5.11, "magnetic_order_without_4f_moments": "none"}, "notes_on_the_results": {"notes": ["With 2% less and more volume (steps of 0.02 in ln V), and the shape and atoms relaxed, the pressure changes by +1.03 and −0.97 GPa, which is a bulk modulus of 50.0 GPa. Each 1% of volume changes a by 0.17%, b by 0.47% and c by 0.34%, and the angles too.", "The r²SCAN gap changes by +41 meV when squeezed and by −52 meV when stretched. Those make no single slope. The squeezed side alone gives a dE/d ln V of −2.03 eV and the stretched side −2.61, and neither counts as a result.", "The least direct gap changes by +41 meV when squeezed and by −45 meV when stretched, so its dE/d ln V is −2.14 eV and its dE/dP is 42.9 meV per GPa."]}, "run_times": {"this_property": ["Our DFT code, r²SCAN relaxation in a fixed cell, 7 runs (32 atoms, 72 k-points): from 23 s (1 step) to 57 s (6 steps) on 16 vCPUs (AMD EPYC), summing to 5.5 min.", "Our DFT code, r²SCAN single point with band energies, 3 runs (32 atoms): from 12 s (18 k-points, bands at 33 k-points) to 18 s (16 k-points, bands at 42 k-points) on 16 vCPUs (AMD EPYC), summing to 48 s.", "Together these used 1.7 vCPU-hours."]}}